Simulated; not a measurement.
{"fragment": "CH2CNH", "formula": "C2H3N", "face": "TaSi₂(10-12)", "about": "Part of a network of reactions for the thermal atomic layer deposition of TaSi2 on itself. The slab was cut from the crystal at rev-vdW-DF2's lattice (a = 4.800, c = 6.586 Å), and is 7.6 Å thick, with its lowest 52% of atoms held and Si outermost. In rev-vdW-DF2 it had the lowest surface energy of 24 endings of 6 low-index faces that aren't polar, each in its smallest cell, at chemical potentials midway between those of the film's equilibria with its two neighbouring solids. In rev-vdW-DF2's tests of this slab with Cl, CO and an adatom, a finer k-mesh than the energies' moved an energy of adsorption by up to 0.009 eV (0.6%), a wider cell (where the site was the same) by 0.01 eV (0.7%), and more held layers by 0.06 eV (3.8%), where the percentages are of those energies' mean size.", "method": "Plane-wave PAW DFT. rev-vdW-DF2 made the structures and vibrations, from starts that learned potentials proposed, and r²SCAN+rVV10, optB88-vdW and RPBE are single points on those structures. optB88-vdW is close kin to rev-vdW-DF2, so their agreement shows little, and RPBE has no dispersion, so it binds large fragments too weakly. A star marks what is adsorbed. Each fragment is alone in its cell on a clean face, where a film that grows is crowded and rough. Energies are electronic, with no zero-point energy unless they say so. The slab is Ta27Si60, with its lowest 45 atoms held, in a cell of 1.53 nm² by 25 Å, with a dipole correction. Its k-mesh is 2×2 shifted for structures and 3×3 shifted for energies, which are extrapolated from a Gaussian smearing of 0.2 eV. Each energy had a search for lower electronic states. rev-vdW-DF2's also tested for a magnet, and the other methods have spin only where it found one. Free molecules and solids were relaxed in rev-vdW-DF2 too, in cells and meshes of their own, and each method has one cutoff for them and the slab. Atoms count as bonded within 1.22 times the sum of their covalent radii plus 0.1 Å, and hollows of different stacking aren't told apart. Wavenumbers are with the slab held still, so by the reduced mass the stretch of a bond to one of its atoms is too low, by up to about half where that atom is much the lighter.", "search": "The learned potential PET-MAD relaxed 112 starts, which were made by docking it at random sites. It then tried 64 changes to the lowest. Another learned potential relaxed 144 more starts. DFT relaxed 5 of the proposed structures.", "known_errors": ["Against 9 binding energies of H, O and small molecules on Ru, Rh and Ir, derived from measurements, the mean absolute error was 0.33 eV (29% of the mean size) in rev-vdW-DF2, 0.49 (43%) in r²SCAN+rVV10, 0.33 (29%) in optB88-vdW and 0.29 (25%) in RPBE. In rev-vdW-DF2, all of them were too strong. RPBE's error is mostly that of NH₃ and two alkanes, which it binds too weakly or not at all. In rev-vdW-DF2, 7 differences between them of over 0.2 eV (0.61 on average) were 25% off, and 100% had the right sign. So rev-vdW-DF2 missed our pass mark (0.2 eV and 25%, with differences under 50% off and 85% right in sign). Trends between faces are barely tested. No measured case had a halogen, a precursor or a large ligand, or was on Mo or a compound.", "A random 75 early fragments were searched again, about three times as hard and from another seed. In rev-vdW-DF2 that found a state over 0.1 eV lower (3% of a mean formation energy) in 6 of them, by at most 0.8 eV. The larger ones among them had had about 50 to 65 starts on PET-MAD, where later ones have 112."], "first_starts_that_became_something_else_on_PET-MAD": {"cyclo[CCH2NH]*": 1}, "adsorption_energy_eV": {"reaction": "CH2CNH(g) → CH2CNH*", "rev-vdW-DF2": -2.49, "r²SCAN+rVV10": -2.65, "optB88-vdW": -2.41, "RPBE": -1.44, "range": "1.21 eV, 54% of their mean size (0.24 eV without RPBE)", "signs": "agree"}, "formation_energy_eV": {"reaction": "2 CH4(g) + NH3(g) → CH2CNH* + 4 H2(g)", "rev-vdW-DF2": 1.81, "r²SCAN+rVV10": 2.12, "optB88-vdW": 1.82, "RPBE": 2.99, "range": "1.18 eV, 54% of their mean size (0.31 eV without RPBE)", "signs": "agree"}, "desorption": {"about": "Whole, by detailed balance with an ideal gas, assuming that every collision sticks with no barrier, on 15 sites a nm². It may react sooner. The adsorbate's atoms vibrate harmonically on a rigid slab, with imaginary modes and those under 50 cm⁻¹ raised to that, which understates the entropy of what is loosely bound.", "°C": [200, 300, 400], "rev-vdW-DF2_zero_point_change_on_adsorbing_eV": 0.11, "free_energy_of_adsorption_at_10_Pa_eV": {"rev-vdW-DF2": [-1.03, -0.73, -0.44], "r²SCAN+rVV10": [-1.18, -0.89, -0.6], "optB88-vdW": [-0.94, -0.65, -0.36], "RPBE": [0.03, 0.32, 0.61]}, "log10_rate_constant_per_s": {"rev-vdW-DF2": [-6.8, -2.4, 0.7], "r²SCAN+rVV10": [-8.5, -3.7, -0.4], "optB88-vdW": [-5.9, -1.7, 1.3], "RPBE": [4.4, 6.9, 8.6], "range": [12.9, 10.6, 9.0], "range_without_RPBE": [2.6, 2.0, 1.7]}}, "in_rev-vdW-DF2": {"bonded": "C to 1 Ta; C to 1 Si and 1 Ta; N to 1 Si and 1 Ta", "bonds_to_the_slab_Å": {"C1–Ta(s)": [2.57], "C4–Si(s)": [1.91], "C4–Ta(s)": [2.48], "N5–Si(s)": [1.87], "N5–Ta(s)": [2.33]}, "own_bonds_Å": {"C1–H2": 1.09, "C1–H3": 1.09, "C1–C4": 1.39, "C4–N5": 1.46, "N5–H6": 1.03}, "bader_charge_e": -1.57, "bader_charges_e": {"C1": -0.19, "H2": 0.04, "H3": 0.06, "C4": -0.45, "N5": -1.42, "H6": 0.39}, "work_function_eV": {"clean": 4.94, "with_it": 4.46}, "d_band_centre_of_the_bonded_atoms_when_clean_eV": 0.62, "largest_move_of_a_slab_atom_Å": 0.17, "wavenumbers_cm-1": "218 233 323 337 427 487 619 664 701 830 869 1057 1215 1311 1444 3025 3124 3369", "poses_and_their_eV_above_it_on_the_structures_mesh": [["C to 1 Ta; C to 1 Si and 1 Ta; N to 1 Si and 1 Ta", 0.0], ["C to 1 Ta; C to 1 Si and 1 Ta; N to 1 Si and 1 Ta", 0.02], ["C to 1 Ta; C to 1 Si and 1 Ta; N to 1 Si and 1 Ta", 0.31], ["C to 1 Si; N to 1 Si and 1 Ta", 0.33], ["C to 1 Si; C to 1 Si and 2 Ta; N to 1 Si and 1 Ta", 0.34]], "structure_Å": "C1 0.00 0.00 1.43; H2 0.88 -0.05 2.08; H3 -0.64 0.87 1.57; C4 -0.53 -1.13 0.81; N5 0.11 -2.43 0.92; H6 0.45 -2.62 1.87; Ta(s) 0.34 0.19 -1.11; Si(s) -2.06 -0.95 -0.32; Ta(s) 1.70 -2.63 -0.76; Si(s) -0.72 -3.80 -0.04"}, "run_times": ["a search for a fragment's poses with the learned potential PET-MAD (93 atoms): 485 s on 16 vCPUs (Intel Xeon).", "relaxations with a learned potential, and not DFT (93 atoms): 28 s on one shared H100.", "rev-vdW-DF2 relaxation of a slab, 6 runs (87 to 93 atoms): 36 to 365 s each on 16 vCPUs (AMD EPYC, Intel Xeon).", "rev-vdW-DF2 single point on a slab, with a search for lower electronic states, 3 runs (87 to 93 atoms): 24 to 441 s each on 16 vCPUs (AMD EPYC, Intel Xeon).", "r²SCAN+rVV10 single point on a slab, with a search for lower electronic states, 2 runs (87 to 93 atoms): 135 to 287 s each on 16 vCPUs (AMD EPYC).", "optB88-vdW single point on a slab, with a search for lower electronic states, 2 runs (87 to 93 atoms): 43 to 130 s each on 16 vCPUs (AMD EPYC).", "RPBE single point on a slab, with a search for lower electronic states, 2 runs (87 to 93 atoms): 48 to 83 s each on 16 vCPUs (AMD EPYC).", "rev-vdW-DF2 force constants of an adsorbate by finite differences in the DFT code (93 atoms): 687 s on 16 vCPUs (AMD EPYC)."]}